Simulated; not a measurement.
{"formula": "Y4MnS7", "space_group": "Cm", "property": "effective masses", "method": {"name": "r²SCAN without spin–orbit coupling or phonons, as the bare bands' conductivity masses, averaged over each edge's carriers at 300 K", "program": "The DFT code and BoltzTraP2 26.3.1", "known_error": "We have no test on magnets, whose masses depend strongly on the functional."}, "notes": ["A carrier's mass is the harmonic mean over directions.", "The distance to the next band is the least at one k-point, among the states within 0.1 eV of the edge.", "The masses are averaged over magnetic domains.", "The moments are held in their order, which a real crystal may have lost at 300 K. Another order, even of nearly the same energy, can halve or double a heavy mass.", "The remaining notes are on the crystal's structure and ground state.", "r²SCAN can choose the wrong magnetic order, or give one to a crystal that really has none."], "caution": "The crystal's structure or ground state is in some doubt; see the notes after the results.", "structure": {"cell": {"a": 12.553, "b": 3.806, "c": 11.473, "beta": 105.22}, "sites": [["Y", "2a", 0, 0, 0], ["Y", "2a", 0.1179, 0, 0.4387], ["Y", "2a", 0.3073, 0, 0.2023], ["Y", "2a", 0.6929, 0, 0.7967], ["Mn", "2a", 0.8893, 0, 0.5846], ["S", "2a", 0.0368, 0, 0.7822], ["S", "2a", 0.2724, 0, 0.6525], ["S", "2a", 0.3393, 0, 0.9534], ["S", "2a", 0.5041, 0, 0.5167], ["S", "2a", 0.6602, 0, 0.0578], ["S", "2a", 0.7483, 0, 0.3667], ["S", "2a", 0.9642, 0, 0.2216]], "relaxed_in": "r²SCAN", "starting_structure": "a calculated one from the Materials Project"}, "values": {"electron_mass_mₑ": 0.64, "electron_masses_by_direction_mₑ": {"along b": 0.35, "at 4° from a": 0.7, "at 4° from the normal to the ab plane": 2.5}, "electron_density_of_states_mass_mₑ": 0.79, "effective_density_of_conduction_states_at_300_K_per_cm3": 1.8e+19, "distance_to_the_next_conduction_band_of_its_spin_eV": 0.45, "hole_mass_mₑ": 2.8, "hole_masses_by_direction_mₑ": {"at 17° from the normal to the ab plane": 1.2, "along b": 5.3, "at 17° from a": 25}, "hole_density_of_states_mass_mₑ": 4.5, "effective_density_of_valence_states_at_300_K_per_cm3": 2.4e+20, "distance_to_the_next_valence_band_of_its_spin_eV": 0.12}, "ground_state": {"method": "r²SCAN", "program": "dft", "energy_above_hull_meV_per_atom": 34, "magnetic_order": "antiferromagnetic"}, "notes_on_the_results": {"notes": ["The magnetic cell is twice as large as the crystal's primitive cell. That folds the bands, so the next band can be the same one, brought from another wavevector.", "The remaining notes are on the crystal's structure and ground state.", "Without a U, the gap in r²SCAN of a compound with moments on an open d shell can be several times too narrow."]}, "run_times": {"this_property": ["r²SCAN single point with band energies, 6 runs (24 atoms, 80 k-points, spin-polarised): from 53 s (bands at 1 k-point) to 4.5 min (bands at 298 k-points) on 16 vCPUs (AMD EPYC), summing to 17 min.", "BoltzTraP2, band interpolation and Boltzmann transport (24 atoms, 8 bands, 579 irreducible k-points): 5 s on 4 vCPUs (Intel Xeon).", "Together these used 4.5 vCPU-hours."]}}